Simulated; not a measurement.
{"formula": "CdSnAs2", "space_group": "I-42d", "property": "Bader charges", "method": {"name": "r²SCAN+rVV10, with Bader's analysis of the density", "program": "our DFT code", "known_error": "In our tests on over 100 crystals, our DFT code's and VASP's mean charges of an element differed by 0.01 e in the median, and by about 0.3 e at most, in perchlorates, where our DFT code's match a calculation with all the electrons."}, "notes": ["A Bader charge is not an oxidation state: in a salt it's usually smaller, and in an alloy it also counts how the atoms share the space.", "Our own script averages the atoms' charges, and gives any maximum of the density on a bond between two like atoms of a non-metal or metalloid to those atoms.", "Electrons between the atoms, as in an electride, count as an atom's unless the density has a maximum there.", "The values leave out spin–orbit coupling."], "caution": "The crystal's structure or ground state is in some doubt; see the notes after the results.", "values": {"mean_charges_e": {"Cd": 0.56, "Sn": 0.84, "As": -0.7}, "mean_basin_volumes_Å3": {"Cd": 23.4, "Sn": 25.1, "As": 31.6}}, "structure": {"cell": {"a": 6.115, "c": 11.967}, "sites": [["Cd", "4a", 0, 0, 0], ["Sn", "4b", 0, 0, 0.5], ["As", "8d", 0.2541, 0.25, 0.125]], "relaxed_in": "r²SCAN+rVV10", "starting_structure": "a calculated one from the Materials Project"}, "ground_state": {"method": "r²SCAN+rVV10", "program": "our DFT code", "energy_above_hull_meV_per_atom": 0, "magnetic_order": "none"}, "notes_on_the_results": {"notes": ["The remaining notes are on the crystal's structure and ground state.", "The ground state's bands, in r²SCAN+rVV10, touch or overlap only slightly, and that functional can close a real gap."]}, "run_times": {"this_property": ["Our DFT code, r²SCAN+rVV10 single point with Bader charges (8 atoms, 432 k-points): 44 s on 4 vCPUs (Intel Xeon)."]}}